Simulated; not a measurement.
{"title": "an adsorbed AlI₂ taking I from the terrace, and leaving as AlI₃, on Al(111) with 1 I on the cell's terrace", "sort": "a metal adatom's uptake of a ligand, and its desorption", "process": "chemical etching, by neutral molecules or atoms in a vacuum, with no ions, light or solvent", "equation": "*AlI₂ + *I → AlI₃(g)", "notation": "A star marks an atom or group that is bound to the metal, and (g) one molecule in the gas. The adatom is written with every ligand that touches it, whether or not that also touches the terrace.", "surface": "Al(111), with one Al adatom as *AlI₂, and 1 further I on the terrace in each cell (0.9 per nm²). A learned potential relaxed 240 arrangements, and DFT 3 of the lowest that have just those ligands on the adatom, a further I near it and a whole terrace. The lowest that kept those ligands and the terrace in DFT is used, and another form may be lower.", "series": [{"series": "A metal's adatom takes a ligand from the terrace and desorbs (the element that it takes: I; the atoms of that element that it already has: 2; its other ligands, which are O atoms: 0; the atoms of that element on the cell's terrace: 1)", "what_changes": "the metal and its face", "here": "Al on Al(111)"}, {"series": "A metal's adatom takes a ligand from the terrace and desorbs (the metal and its face: Al on Al(111); the atoms of that element that it already has: 2; its other ligands, which are O atoms: 0; the atoms of that element on the cell's terrace: 1)", "what_changes": "the element that it takes", "here": "I"}, {"series": "A metal's adatom takes a ligand from the terrace and desorbs (the metal and its face: Al on Al(111); the element that it takes: I; its other ligands, which are O atoms: 0; the atoms of that element on the cell's terrace: 1)", "what_changes": "the atoms of that element that it already has", "here": 2}, {"series": "A metal's adatom takes a ligand from the terrace and desorbs (the metal and its face: Al on Al(111); the element that it takes: I; the atoms of that element that it already has: 2; its other ligands, which are O atoms: 0)", "what_changes": "the atoms of that element on the cell's terrace", "here": 1}], "method": {"slab": "The slab was cut from the bulk crystal, with 4 atomic layers. The lowest 2 are held at the bulk's places. For this record DFT relaxed all but the 32 held atoms of the slab's 68 (Al₆₅I₃), in a periodic cell of 11.28 by 11.28 Å at 120° (1.10 nm²) that is 22.5 Å high.", "dft": "Plane-wave PAW DFT, with a cutoff of 510 eV (around which the plane waves fade out), a 3×3 mesh of k-points centred on Γ, Gaussian smearing of 0.2 eV and a dipole correction. Each gas is one molecule in a box, at the same cutoff. Structures were converged on r²SCAN+rVV10's own forces, to 0.03 eV/Å unless a doubt says otherwise, by our optimiser, in which a learned potential only chooses the next point. Each energy is then a single point with a search for lower electronic states, magnetic ones included. The values in rev-vdW-DF2 and RPBE are such single points on r²SCAN+rVV10's structures, and not those methods' own minima or saddles. RPBE has no dispersion term, so can put a state that dispersion binds, as it does a large adsorbed molecule, far too high.", "search": "Paths were searched with the potential PET-MAD (PET-MAD-S 1.6, learned from r²SCAN without spin), with D3(BJ) added. From 2 choices of reacting atoms it relaxed 96 poses with the bonds half made, tried to climb from 3 of them to saddles, and drove the bonds from 10 other starts, and found 10 paths, repeats included. The choices were of these sorts: with I pulled along the terrace; with I pulled off the terrace. 5 of the lowest paths were then tried in DFT. The record gives the lowest, preferring those without side reactions. Each saddle has a negative curvature in DFT, and was followed down on both sides. A lower path, or another reaction altogether, may exist. Beside those counts, a second search from 23 new starts, with another learned potential, offered DFT two further paths. The path that is given came from it.", "zero_point_terms": "They are harmonic, from the vibrations of 8 atoms at and around the reacting bonds, with all the others held.", "warnings": "The optimiser's points go through the program's interface for dynamics, which can warn of a trajectory's energy whenever the search jumps to an unrelated structure. A real change of electronic state at a given structure shows against its single point, and is then listed as a doubt."}, "known_errors": ["This sort of step hasn't been checked against measurements. In a related check of 14 measured bonds of H, O, Cl and I atoms to metals, r²SCAN+rVV10 overbound by a mean 12% (28% in the four with a halogen), where RPBE erred by 5%.", "In 25 such steps whose site and path were searched again, from other seeds and harder, the barrier moved by a mean 0.09 eV (16%). It fell by 0.1 to 0.2 eV in four, and rose by 0.1 to 0.5 eV in six. ", "Energies are electronic ones, extrapolated to no smearing, with no zero-point, thermal or entropy terms and no spin–orbit coupling. They hold for this slab and coverage, and the slab's size wasn't varied for this case.", "The adatom stands for one that a step edge, an ion or earlier etching has supplied, and the cost of making it isn't included. Real metals often etch through a thicker reacted layer, or as dimers and trimers, which weren't calculated."], "reacting_bonds": {"mechanism_searched": "The adatom binds one more I, which may also stay bound to the terrace. The path ends at the adsorbed AlI₃, if that has a minimum, and the desorption is then given only as an energy.", "bonds_to_form": ["Al65–I68"], "bonds_free_to_break_or_stay": ["Al51–I68", "Al50–I68"]}, "outcome": "Two saddles were found on the path. The step's largest rise is from the path's end to the products apart. The barrier counts from before a move of 1.4 Å to the path's start, whose own saddle wasn't located. At the path's end the new ligand is on 1 terrace atom.", "values": [{"quantity": "barrier", "definition": "The energy of saddle 2 less that of the surface before the step. It's the path's largest rise from a minimum to a later saddle.", "eV": {"r²SCAN+rVV10": 0.03, "rev-vdW-DF2": 0.01, "RPBE": 0.06}, "agreement": "The slab's 2 methods with dispersion span 0.02 eV.", "zero_point_term_to_add_eV": {"r²SCAN+rVV10": 0.0}}, {"quantity": "reverse barrier", "definition": "The energy of saddle 2 less that of the path's end. It's the largest such rise on the way back from the path's end, from a minimum that has the new bond, and before any clearly lower one that lacks it.", "eV": {"r²SCAN+rVV10": 0.27, "rev-vdW-DF2": 0.24, "RPBE": 0.21}, "agreement": "The slab's 2 methods with dispersion span 0.03 eV, or 11% of r²SCAN+rVV10's value.", "zero_point_term_to_add_eV": {"r²SCAN+rVV10": -0.01}}, {"quantity": "largest rise", "definition": "Each method's own largest rise from one state to a later one, between the reactants and the products, among the states that it calculated. In r²SCAN+rVV10 it's from the path's end to the products apart.", "eV": {"r²SCAN+rVV10": 1.72, "rev-vdW-DF2": 1.8, "RPBE": 0.66}, "agreement": "The slab's 2 methods with dispersion span 0.08 eV, or 5% of r²SCAN+rVV10's value.", "zero_point_term_to_add_eV": {"r²SCAN+rVV10": -0.01}}, {"quantity": "reaction energy", "definition": "The energy of the products apart less that of the surface before the step. It's negative where the step releases energy. The surface after was relaxed from this path's end, and may not be in its lowest form.", "eV": {"r²SCAN+rVV10": 1.48, "rev-vdW-DF2": 1.57, "RPBE": 0.51}, "agreement": "The slab's 2 methods with dispersion agree on the sign, and span 0.09 eV, or 6% of r²SCAN+rVV10's value. RPBE, without dispersion, has the same sign as r²SCAN+rVV10.", "zero_point_term_to_add_eV": {"r²SCAN+rVV10": 0.0}}, {"quantity": "reaction energy before anything leaves", "definition": "The energy of the path's end less that of the surface before the step. The path's end may not be the adsorbed product's lowest form.", "eV": {"r²SCAN+rVV10": -0.24, "rev-vdW-DF2": -0.23, "RPBE": -0.16}, "agreement": "The slab's 2 methods with dispersion agree on the sign, and span 0.01 eV, or 4% of r²SCAN+rVV10's value. RPBE, without dispersion, has the same sign as r²SCAN+rVV10.", "zero_point_term_to_add_eV": {"r²SCAN+rVV10": 0.01}}, {"quantity": "desorption energy of what leaves", "definition": "The energy of the products apart less that of the path's end. It includes the surface's relaxation afterwards, and no barrier to it was searched for. The path's end may not be the adsorbed product's lowest form.", "eV": {"r²SCAN+rVV10": 1.72, "rev-vdW-DF2": 1.8, "RPBE": 0.66}, "agreement": "The slab's 2 methods with dispersion agree on the sign, and span 0.08 eV, or 5% of r²SCAN+rVV10's value. RPBE, without dispersion, has the same sign as r²SCAN+rVV10.", "zero_point_term_to_add_eV": {"r²SCAN+rVV10": -0.01}}], "rate_constants": {"about": "log₁₀ of rates in s⁻¹ over one saddle at one site, by harmonic transition-state theory. Each takes its method's energies, and r²SCAN+rVV10's quantum vibrations of the atoms that the zero-point terms cover, with those under 50 cm⁻¹ raised to that. The spread is that of the methods with dispersion. It isn't the whole error, since tunnelling, other paths, anharmonic motion and the other atoms' entropy are left out. None is given where a barrier is too low for the theory, or from a molecule that the method binds by under 3kT. They haven't been checked against measurements, and aren't rates of growth or etching.", "tables": [{"of": "From the surface before the step over saddle 2. The products lie above this saddle, so the whole step can be far slower.", "rates": [{"celsius": 25, "log10_per_second": {"r²SCAN+rVV10": 11.7, "rev-vdW-DF2": null, "RPBE": 11.3}}, {"celsius": 250, "log10_per_second": {"r²SCAN+rVV10": 11.9, "rev-vdW-DF2": null, "RPBE": 11.7}}, {"celsius": 600, "log10_per_second": {"r²SCAN+rVV10": 12.1, "rev-vdW-DF2": null, "RPBE": 11.9}}]}, {"of": "Backwards from the path's end over saddle 2.", "rates": [{"celsius": 25, "log10_per_second": {"r²SCAN+rVV10": 8.1, "rev-vdW-DF2": 8.6, "RPBE": 9.1}, "spread_in_decades": 0.5}, {"celsius": 250, "log10_per_second": {"r²SCAN+rVV10": 10.1, "rev-vdW-DF2": 10.3, "RPBE": 10.6}, "spread_in_decades": 0.2}, {"celsius": 600, "log10_per_second": {"r²SCAN+rVV10": 11.1, "rev-vdW-DF2": 11.3, "RPBE": 11.4}, "spread_in_decades": 0.2}]}]}, "notes": ["Where two minima follow each other on the path, the saddle between them wasn't located. They can differ in conformation or in bonding.", "A separate search found no form of the adsorbed product that lies more than 0.05 eV below the path's end in r²SCAN+rVV10."], "states": {"about": "All of these are r²SCAN+rVV10's, unless a key names another method. An atom's number is its place in the cell, and a bonded neighbour is any atom within about 1.3 times the sum of the covalent radii, which at a saddle can be a mere contact. Energies count from the surface before the step, with any arriving gas far away. An imaginary wavenumber is from DFT's curvature along a direction that the optimiser's model gave, so its size is a lower limit. Bader's charges are left out where their basins were doubtful, and on a slab with covalent bonds between like atoms, where their signs can mislead. Löwdin's are on another scale, and are too positive by the electrons that their orbitals miss, as their mean shows. Where a molecule has no bound empty level, its LUMO is a state of its box. The dipole is the whole cell's, and is positive where its positive end is on top.", "in_order": [{"state": "the surface before the step", "is": "a minimum", "energy_eV": 0.0, "lengths_Å": {"Al65–I68": 4.84, "Al51–I68": 2.91, "Al50–I68": 2.86}, "bonded_neighbours_Å": {"Al50": "9 Al at 2.78 to 2.92, I68 2.86", "Al51": "9 Al at 2.79 to 2.91, I68 2.91", "Al65": "I66 2.52, I67 2.63, Al56 2.61, Al53 2.61", "I68": "Al50 2.86, Al51 2.91"}, "loewdin_charges_e": {"Al50": 0.08, "Al51": 0.11, "Al65": 0.25, "I68": -0.05, "mean of all atoms": 0.05}, "work_function_eV": 4.73, "dipole_e_Å": -0.39}, {"state": "the path's start", "is": "a minimum", "energy_eV": 0.01, "lengths_Å": {"Al65–I68": 6.31, "Al51–I68": 4.05, "Al50–I68": 2.63}, "other_bonds_since_the_reactants": "Al52–I66 formed, and Al57–I67 parted"}, {"state": "saddle 1", "is": "a saddle", "energy_eV": 0.02, "lengths_Å": {"Al65–I68": 5.26, "Al51–I68": 3.44, "Al50–I68": 2.7}, "angles_deg": {"Al51–I68–Al65": 56, "Al50–I68–Al65": 104}, "imaginary_wavenumber_per_cm": 10, "bonded_neighbours_Å": {"Al50": "I68 2.70, 9 Al at 2.79 to 2.96", "Al51": "9 Al at 2.78 to 2.88", "Al65": "I67 2.52, I66 2.62, Al56 2.61, Al53 2.61", "I68": "Al50 2.70"}, "loewdin_charges_e": {"Al50": 0.09, "Al51": 0.08, "Al65": 0.25, "I68": -0.11, "mean of all atoms": 0.05}, "work_function_eV": 4.79, "dipole_e_Å": -0.43, "other_bonds_since_the_reactants": "Al52–I66 formed, and Al57–I67 parted"}, {"state": "intermediate 1", "is": "a minimum", "energy_eV": 0.01, "lengths_Å": {"Al65–I68": 4.94, "Al51–I68": 3.52, "Al50–I68": 2.9}, "other_bonds_since_the_reactants": "Al52–I66 and Al55–I68 formed, and Al57–I67 parted"}, {"state": "intermediate 2", "is": "a minimum", "energy_eV": -0.01, "lengths_Å": {"Al65–I68": 4.23, "Al51–I68": 4.01, "Al50–I68": 4.02}, "other_bonds_since_the_reactants": "Al52–I66 and Al55–I68 formed, and Al57–I67 parted"}, {"state": "saddle 2", "is": "a saddle", "energy_eV": 0.03, "lengths_Å": {"Al65–I68": 3.46, "Al51–I68": 3.93, "Al50–I68": 4.27}, "angles_deg": {"Al51–I68–Al65": 69, "Al50–I68–Al65": 108}, "imaginary_wavenumber_per_cm": 72, "bonded_neighbours_Å": {"Al50": "9 Al at 2.80 to 2.83", "Al51": "9 Al at 2.79 to 2.86", "Al65": "I67 2.53, I66 2.60, Al56 2.56, Al53 2.78", "I68": "Al55 2.69"}, "loewdin_charges_e": {"Al50": 0.06, "Al51": 0.08, "Al65": 0.27, "I68": -0.12, "mean of all atoms": 0.05}, "work_function_eV": 4.77, "dipole_e_Å": -0.42, "other_bonds_since_the_reactants": "Al52–I66 and Al55–I68 formed, and Al57–I67 parted"}, {"state": "the path's end", "is": "a minimum", "energy_eV": -0.24, "lengths_Å": {"Al65–I68": 2.6, "Al51–I68": 4.2, "Al50–I68": 4.4}, "bonded_neighbours_Å": {"Al50": "9 Al at 2.80 to 2.83", "Al51": "9 Al at 2.79 to 2.85", "Al65": "Al56 2.54, I67 2.59, I68 2.60, I66 2.61", "I68": "Al65 2.60, Al55 3.16"}, "loewdin_charges_e": {"Al50": 0.06, "Al51": 0.05, "Al65": 0.3, "I68": -0.06, "mean of all atoms": 0.05}, "work_function_eV": 4.57, "dipole_e_Å": -0.3, "other_bonds_since_the_reactants": "Al52–I66 formed, and Al53–Al65 parted"}, {"state": "the surface after the step", "is": "a minimum", "bonded_neighbours_Å": {"Al50": "9 Al at 2.82 to 2.83", "Al51": "9 Al at 2.82 to 2.83"}, "loewdin_charges_e": {"Al50": 0.05, "Al51": 0.05, "mean of all atoms": 0.05}, "work_function_eV": 4.14, "dipole_e_Å": 0.0}, {"state": "the leaving gas", "is": "a molecule of AlI₃", "lengths_Å": {"Al65–I68": 2.45}, "bonded_neighbours_Å": {"Al65": "I66 2.45, I68 2.45, I67 2.45", "I68": "Al65 2.45"}, "bader_charges_e": {"Al65": 2.18, "I68": -0.73}, "loewdin_charges_e": {"Al65": 0.53, "I68": -0.1, "mean of all atoms": 0.06}, "homo_lumo_gap_eV": {"r²SCAN+rVV10": 4.54}}]}, "structures": {"about": "Positions in Å of the reacting groups and the atoms that hold them, with the vacuum along +z. The minima and saddles are r²SCAN+rVV10's. The slab is periodic in its plane, so two bonded atoms may be printed a cell apart.", "the path's start": "Al50 4.22 -0.82 13.13; Al51 2.82 1.61 12.85; Al52 1.42 4.07 13.02; Al53 2.77 6.60 12.88; Al55 5.66 1.61 12.86; Al56 4.28 3.98 12.88; Al57 5.65 6.52 12.90; Al65 3.62 5.34 15.00; I66 1.56 4.14 16.08; I67 5.32 6.31 16.59; I68 4.07 -0.92 15.75", "saddle 1": "Al50 4.22 -0.83 13.07; Al51 2.80 1.61 12.84; Al52 1.41 4.07 13.02; Al53 2.77 6.59 12.90; Al55 5.68 1.61 12.86; Al56 4.28 3.97 12.88; Al57 5.64 6.51 12.90; Al65 3.59 5.31 15.02; I66 1.51 4.11 16.05; I67 5.24 6.23 16.69; I68 4.24 0.13 15.59", "saddle 2": "Al50 4.22 -0.82 12.87; Al51 2.80 1.60 12.84; Al52 1.40 4.07 13.00; Al53 2.79 6.56 12.92; Al55 5.65 1.61 13.13; Al56 4.26 4.01 12.77; Al57 5.65 6.52 12.90; Al65 3.72 5.03 15.06; I66 1.50 4.14 16.09; I67 5.20 6.43 16.55; I68 5.39 2.09 15.76", "the path's end": "Al50 4.23 -0.82 12.88; Al51 2.81 1.61 12.85; Al52 1.38 4.07 12.99; Al53 2.81 6.53 12.85; Al55 5.65 1.61 12.98; Al56 4.23 4.08 12.78; Al57 5.65 6.53 12.97; Al65 4.24 4.06 15.32; I66 1.76 4.09 16.10; I67 5.50 6.17 16.15; I68 5.42 1.89 16.12"}, "run_times": ["search for an adatom's site with the learned potential PET-MAD and D3(BJ), 2 runs (68 atoms): 463 to 476 s each on 16 vCPUs (AMD EPYC, Intel Xeon).", "r²SCAN+rVV10 relaxation, with the learned potential PET-MAD choosing the steps, 7 runs (64 to 68 atoms): 36 to 181 s each on 16 vCPUs (AMD EPYC, AMD EPYC 9755, Intel Xeon).", "r²SCAN+rVV10 single point, with a search for lower electronic states, 13 runs (64 to 68 atoms): 73 to 719 s each on 16 vCPUs (AMD EPYC, Intel Xeon, Intel Xeon Platinum 8375C).", "r²SCAN+rVV10 relaxations of a molecule in the DFT code, from several shapes and spins (4 atoms): 125 s on 8 vCPUs (Intel Xeon).", "search for the step's paths with the learned potential PET-MAD and D3(BJ) (68 atoms): 402 s on 16 vCPUs (Intel Xeon).", "starts for a second search with the learned potential PET-MAD and D3(BJ) (68 atoms): 266 s on 8 vCPUs (Intel Xeon).", "searches for saddles and their ends with a learned potential, and not DFT (68 atoms): 20 s on one shared H100.", "single points on a second search's paths with the learned potential PET-MAD and D3(BJ) (68 atoms): 53 s on 4 vCPUs (AMD EPYC).", "r²SCAN+rVV10 search for saddles and their ends in the DFT code, with the learned potential PET-MAD choosing the steps (68 atoms): 2,431 s on 16 vCPUs (Intel Xeon).", "r²SCAN+rVV10 relaxation of a molecule in the DFT code, with the learned potential PET-MAD choosing the steps, 2 runs (4 atoms): 54 to 57 s each on 8 vCPUs (Intel Xeon).", "r²SCAN+rVV10 single point of a molecule in the DFT code, with a search for lower electronic states, 2 runs (4 atoms): 26 to 82 s each on 8 vCPUs (Intel Xeon).", "rev-vdW-DF2 single point of a molecule in the DFT code, with a search for lower electronic states (4 atoms): 47 s on 8 vCPUs (Intel Xeon).", "RPBE single point of a molecule in the DFT code, with a search for lower electronic states (4 atoms): 9 s on 8 vCPUs (Intel Xeon).", "rev-vdW-DF2 single point, with a search for lower electronic states, 2 runs (68 atoms): 109 to 191 s each on 16 vCPUs (Intel Xeon).", "RPBE single point, with a search for lower electronic states, 2 runs (68 atoms): 80 to 142 s each on 16 vCPUs (AMD EPYC, Intel Xeon).", "rev-vdW-DF2 single points on 4 structures in the DFT code, with a search for lower electronic states (68 atoms): 326 s on 16 vCPUs (AMD EPYC).", "RPBE single points on 4 structures in the DFT code, with a search for lower electronic states (68 atoms): 230 s on 16 vCPUs (AMD EPYC).", "r²SCAN+rVV10 force constants by finite differences in the DFT code, 5 runs (64 to 68 atoms): 207 to 911 s each on 16 vCPUs (AMD EPYC, Intel Xeon).", "r²SCAN+rVV10 force constants by finite differences in the DFT code (4 atoms): 210 s on 8 vCPUs (Intel Xeon)."]}